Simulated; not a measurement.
{"series": "dissociative adsorption, as the site's atoms change (reaction: BH₃(g) → BH₂* + H*; crystal: Si₀.₅Ge₀.₅; face: (001)-2×1; cover of the other sites: none; site: the two atoms of one dimer; strain: that of growth on Si)", "what_changes": "the site's atoms", "about": "These values are gathered from the members' own records, and the series may have further members that aren't given here. A pair of members is compared in the methods that have both. The methods disagree on it if two put it in opposite orders, each by more than any stated margin, and it's otherwise too close to tell if one is within that margin. Signs are counted likewise. A percentage is null where the mean size is within the margin. Agreement between methods doesn't show that they're right.", "quantities": [{"quantity": "the barrier from the lowest earlier minimum on the surface to the saddle, in eV", "methods_and_checks": ["Plane-wave PAW DFT on slabs in the DFT code, with no zero-point terms. A learned potential proposed the structures, r²SCAN+rVV10 converged them, and any other method is a single point on those. This sort of step missed our check against measurements. Against 3 measured activation energies of hydrides' and HCl's sticking on Si(001) and Ge(001), with zero-point terms added and the lowest of our mechanisms for each, r²SCAN+rVV10 was off by 0.33 eV on average (98% of their mean size), and too low in each. On the same structures the error was 0.26 eV (77%) in HSE06-D3(BJ), 0.21 eV (62%) in rev-vdW-DF2, 0.19 eV (57%) in RPBE. An apparent activation energy of sticking is only a rough measure of the saddle's energy from the gas. RPBE has no dispersion term, so can put a state that dispersion binds, as it does a large adsorbed molecule, far too high. The methods' agreement is therefore also counted without it."], "members": [{"member": "at the two atoms of one dimer (bare Ge and bare Ge)", "note": "Its own record lists a doubt. In its lowest product a fragment is also bonded to a further atom of the surface, and other members may have missed such a form.", "r²SCAN+rVV10": 0.13, "HSE06-D3(BJ)": 0.13, "rev-vdW-DF2": 0.19, "RPBE": 0.2}, {"member": "at the two atoms of one dimer (bare Si and bare Ge)", "note": "Its own record lists a doubt.", "r²SCAN+rVV10": 0.11, "HSE06-D3(BJ)": 0.12, "rev-vdW-DF2": 0.14, "RPBE": 0.14}, {"member": "at the two atoms of one dimer (bare Si and bare Si)", "note": "Its own record lists a doubt. In its lowest product a fragment is also bonded to a further atom of the surface, and other members may have missed such a form.", "r²SCAN+rVV10": 0.09, "HSE06-D3(BJ)": 0.09, "rev-vdW-DF2": 0.09, "RPBE": 0.1}], "agreement": {"margin": 0.03, "all methods but RPBE": {"on_each_member's_sign": {"agree": 3, "disagree": 0}, "on_each_pair's_order": {"agree": 1, "disagree": 0, "too_close_to_tell": 2}}, "all methods": {"on_each_member's_sign": {"agree": 3, "disagree": 0}, "on_each_pair's_order": {"agree": 1, "disagree": 0, "too_close_to_tell": 2}}, "HSE06-D3(BJ) against r²SCAN+rVV10": {"on_each_member's_sign": {"agree": 3, "disagree": 0}, "on_each_pair's_order": {"agree": 1, "disagree": 0, "too_close_to_tell": 2}, "mean_difference": 0.00333, "mean_absolute_difference_as_percent_of_the_mean_size": 3.0, "mean_absolute_difference_in_changes_between_members_as_percent_of_their_mean_size": null}, "rev-vdW-DF2 against r²SCAN+rVV10": {"on_each_member's_sign": {"agree": 3, "disagree": 0}, "on_each_pair's_order": {"agree": 1, "disagree": 0, "too_close_to_tell": 2}, "mean_difference": 0.03, "mean_absolute_difference_as_percent_of_the_mean_size": 27.3, "mean_absolute_difference_in_changes_between_members_as_percent_of_their_mean_size": null}, "RPBE against r²SCAN+rVV10": {"on_each_member's_sign": {"agree": 3, "disagree": 0}, "on_each_pair's_order": {"agree": 1, "disagree": 0, "too_close_to_tell": 2}, "mean_difference": 0.0367, "mean_absolute_difference_as_percent_of_the_mean_size": 33.3, "mean_absolute_difference_in_changes_between_members_as_percent_of_their_mean_size": null}}}, {"quantity": "the largest rise on the whole way from the reactants to the products, any desorption included, in eV", "methods_and_checks": ["Plane-wave PAW DFT on slabs in the DFT code, with no zero-point terms. A learned potential proposed the structures, r²SCAN+rVV10 converged them, and any other method is a single point on those. This sort of step missed our check against measurements. Against 3 measured activation energies of hydrides' and HCl's sticking on Si(001) and Ge(001), with zero-point terms added and the lowest of our mechanisms for each, r²SCAN+rVV10 was off by 0.33 eV on average (98% of their mean size), and too low in each. On the same structures the error was 0.26 eV (77%) in HSE06-D3(BJ), 0.21 eV (62%) in rev-vdW-DF2, 0.19 eV (57%) in RPBE. An apparent activation energy of sticking is only a rough measure of the saddle's energy from the gas. RPBE has no dispersion term, so can put a state that dispersion binds, as it does a large adsorbed molecule, far too high. The methods' agreement is therefore also counted without it."], "members": [{"member": "at the two atoms of one dimer (bare Ge and bare Ge)", "note": "Its own record lists a doubt. In its lowest product a fragment is also bonded to a further atom of the surface, and other members may have missed such a form.", "r²SCAN+rVV10": 0.13, "HSE06-D3(BJ)": 0.13, "rev-vdW-DF2": 0.19, "RPBE": 0.2}, {"member": "at the two atoms of one dimer (bare Si and bare Ge)", "note": "Its own record lists a doubt.", "r²SCAN+rVV10": 0.11, "HSE06-D3(BJ)": 0.12, "rev-vdW-DF2": 0.14, "RPBE": 0.14}, {"member": "at the two atoms of one dimer (bare Si and bare Si)", "note": "Its own record lists a doubt. In its lowest product a fragment is also bonded to a further atom of the surface, and other members may have missed such a form.", "r²SCAN+rVV10": 0.09, "HSE06-D3(BJ)": 0.09, "rev-vdW-DF2": 0.09, "RPBE": 0.1}], "agreement": {"margin": 0.03, "all methods but RPBE": {"on_each_member's_sign": {"agree": 3, "disagree": 0}, "on_each_pair's_order": {"agree": 1, "disagree": 0, "too_close_to_tell": 2}}, "all methods": {"on_each_member's_sign": {"agree": 3, "disagree": 0}, "on_each_pair's_order": {"agree": 1, "disagree": 0, "too_close_to_tell": 2}}, "HSE06-D3(BJ) against r²SCAN+rVV10": {"on_each_member's_sign": {"agree": 3, "disagree": 0}, "on_each_pair's_order": {"agree": 1, "disagree": 0, "too_close_to_tell": 2}, "mean_difference": 0.00333, "mean_absolute_difference_as_percent_of_the_mean_size": 3.0, "mean_absolute_difference_in_changes_between_members_as_percent_of_their_mean_size": null}, "rev-vdW-DF2 against r²SCAN+rVV10": {"on_each_member's_sign": {"agree": 3, "disagree": 0}, "on_each_pair's_order": {"agree": 1, "disagree": 0, "too_close_to_tell": 2}, "mean_difference": 0.03, "mean_absolute_difference_as_percent_of_the_mean_size": 27.3, "mean_absolute_difference_in_changes_between_members_as_percent_of_their_mean_size": null}, "RPBE against r²SCAN+rVV10": {"on_each_member's_sign": {"agree": 3, "disagree": 0}, "on_each_pair's_order": {"agree": 1, "disagree": 0, "too_close_to_tell": 2}, "mean_difference": 0.0367, "mean_absolute_difference_as_percent_of_the_mean_size": 33.3, "mean_absolute_difference_in_changes_between_members_as_percent_of_their_mean_size": null}}}, {"quantity": "the saddle's energy from the gas, in eV", "methods_and_checks": ["Plane-wave PAW DFT on slabs in the DFT code, with no zero-point terms. A learned potential proposed the structures, r²SCAN+rVV10 converged them, and any other method is a single point on those. This sort of step missed our check against measurements. Against 3 measured activation energies of hydrides' and HCl's sticking on Si(001) and Ge(001), with zero-point terms added and the lowest of our mechanisms for each, r²SCAN+rVV10 was off by 0.33 eV on average (98% of their mean size), and too low in each. On the same structures the error was 0.26 eV (77%) in HSE06-D3(BJ), 0.21 eV (62%) in rev-vdW-DF2, 0.19 eV (57%) in RPBE. An apparent activation energy of sticking is only a rough measure of the saddle's energy from the gas. RPBE has no dispersion term, so can put a state that dispersion binds, as it does a large adsorbed molecule, far too high. The methods' agreement is therefore also counted without it."], "members": [{"member": "at the two atoms of one dimer (bare Ge and bare Ge)", "note": "Its own record lists a doubt. In its lowest product a fragment is also bonded to a further atom of the surface, and other members may have missed such a form.", "r²SCAN+rVV10": -1.33, "HSE06-D3(BJ)": -1.29, "rev-vdW-DF2": -1.0, "RPBE": -0.66}, {"member": "at the two atoms of one dimer (bare Si and bare Ge)", "note": "Its own record lists a doubt.", "r²SCAN+rVV10": -1.67, "HSE06-D3(BJ)": -1.62, "rev-vdW-DF2": -1.36, "RPBE": -1.04}, {"member": "at the two atoms of one dimer (bare Si and bare Si)", "note": "Its own record lists a doubt. In its lowest product a fragment is also bonded to a further atom of the surface, and other members may have missed such a form.", "r²SCAN+rVV10": -2.04, "HSE06-D3(BJ)": -1.98, "rev-vdW-DF2": -1.76, "RPBE": -1.44}], "agreement": {"margin": 0.03, "all methods but RPBE": {"on_each_member's_sign": {"agree": 3, "disagree": 0}, "on_each_pair's_order": {"agree": 3, "disagree": 0}}, "all methods": {"on_each_member's_sign": {"agree": 3, "disagree": 0}, "on_each_pair's_order": {"agree": 3, "disagree": 0}}, "HSE06-D3(BJ) against r²SCAN+rVV10": {"on_each_member's_sign": {"agree": 3, "disagree": 0}, "on_each_pair's_order": {"agree": 3, "disagree": 0}, "mean_difference": 0.05, "mean_absolute_difference_as_percent_of_the_mean_size": 3.0, "mean_absolute_difference_in_changes_between_members_as_percent_of_their_mean_size": 2.8}, "rev-vdW-DF2 against r²SCAN+rVV10": {"on_each_member's_sign": {"agree": 3, "disagree": 0}, "on_each_pair's_order": {"agree": 3, "disagree": 0}, "mean_difference": 0.307, "mean_absolute_difference_as_percent_of_the_mean_size": 18.3, "mean_absolute_difference_in_changes_between_members_as_percent_of_their_mean_size": 7.0}, "RPBE against r²SCAN+rVV10": {"on_each_member's_sign": {"agree": 3, "disagree": 0}, "on_each_pair's_order": {"agree": 3, "disagree": 0}, "mean_difference": 0.633, "mean_absolute_difference_as_percent_of_the_mean_size": 37.7, "mean_absolute_difference_in_changes_between_members_as_percent_of_their_mean_size": 9.9}}}, {"quantity": "the adsorption energy, in eV", "methods_and_checks": ["Plane-wave PAW DFT on slabs in the DFT code, with no zero-point terms. A learned potential proposed the structures, r²SCAN+rVV10 converged them, and any other method is a single point on those. This sort of step missed our check against measurements. Against 3 measured activation energies of hydrides' and HCl's sticking on Si(001) and Ge(001), with zero-point terms added and the lowest of our mechanisms for each, r²SCAN+rVV10 was off by 0.33 eV on average (98% of their mean size), and too low in each. On the same structures the error was 0.26 eV (77%) in HSE06-D3(BJ), 0.21 eV (62%) in rev-vdW-DF2, 0.19 eV (57%) in RPBE. An apparent activation energy of sticking is only a rough measure of the saddle's energy from the gas. RPBE has no dispersion term, so can put a state that dispersion binds, as it does a large adsorbed molecule, far too high. The methods' agreement is therefore also counted without it."], "members": [{"member": "at the two atoms of one dimer (bare Ge and bare Ge)", "note": "Its own record lists a doubt. In its lowest product a fragment is also bonded to a further atom of the surface, and other members may have missed such a form.", "r²SCAN+rVV10": -1.46, "HSE06-D3(BJ)": -1.42, "rev-vdW-DF2": -1.19, "RPBE": -0.86}, {"member": "at the two atoms of one dimer (bare Si and bare Ge)", "note": "Its own record lists a doubt.", "r²SCAN+rVV10": -1.78, "HSE06-D3(BJ)": -1.74, "rev-vdW-DF2": -1.5, "RPBE": -1.19}, {"member": "at the two atoms of one dimer (bare Si and bare Si)", "note": "Its own record lists a doubt. In its lowest product a fragment is also bonded to a further atom of the surface, and other members may have missed such a form.", "r²SCAN+rVV10": -2.12, "HSE06-D3(BJ)": -2.07, "rev-vdW-DF2": -1.86, "RPBE": -1.55}], "agreement": {"margin": 0.03, "all methods but RPBE": {"on_each_member's_sign": {"agree": 3, "disagree": 0}, "on_each_pair's_order": {"agree": 3, "disagree": 0}}, "all methods": {"on_each_member's_sign": {"agree": 3, "disagree": 0}, "on_each_pair's_order": {"agree": 3, "disagree": 0}}, "HSE06-D3(BJ) against r²SCAN+rVV10": {"on_each_member's_sign": {"agree": 3, "disagree": 0}, "on_each_pair's_order": {"agree": 3, "disagree": 0}, "mean_difference": 0.0433, "mean_absolute_difference_as_percent_of_the_mean_size": 2.4, "mean_absolute_difference_in_changes_between_members_as_percent_of_their_mean_size": 1.5}, "rev-vdW-DF2 against r²SCAN+rVV10": {"on_each_member's_sign": {"agree": 3, "disagree": 0}, "on_each_pair's_order": {"agree": 3, "disagree": 0}, "mean_difference": 0.27, "mean_absolute_difference_as_percent_of_the_mean_size": 15.1, "mean_absolute_difference_in_changes_between_members_as_percent_of_their_mean_size": 3.0}, "RPBE against r²SCAN+rVV10": {"on_each_member's_sign": {"agree": 3, "disagree": 0}, "on_each_pair's_order": {"agree": 3, "disagree": 0}, "mean_difference": 0.587, "mean_absolute_difference_as_percent_of_the_mean_size": 32.8, "mean_absolute_difference_in_changes_between_members_as_percent_of_their_mean_size": 4.5}}}, {"quantity": "the reaction energy, in eV", "methods_and_checks": ["Plane-wave PAW DFT on slabs in the DFT code, with no zero-point terms. A learned potential proposed the structures, r²SCAN+rVV10 converged them, and any other method is a single point on those. This sort of step missed our check against measurements. Against 3 measured activation energies of hydrides' and HCl's sticking on Si(001) and Ge(001), with zero-point terms added and the lowest of our mechanisms for each, r²SCAN+rVV10 was off by 0.33 eV on average (98% of their mean size), and too low in each. On the same structures the error was 0.26 eV (77%) in HSE06-D3(BJ), 0.21 eV (62%) in rev-vdW-DF2, 0.19 eV (57%) in RPBE. An apparent activation energy of sticking is only a rough measure of the saddle's energy from the gas. RPBE has no dispersion term, so can put a state that dispersion binds, as it does a large adsorbed molecule, far too high. The methods' agreement is therefore also counted without it."], "members": [{"member": "at the two atoms of one dimer (bare Ge and bare Ge)", "note": "Its own record lists a doubt. In its lowest product a fragment is also bonded to a further atom of the surface, and other members may have missed such a form.", "r²SCAN+rVV10": -1.61, "HSE06-D3(BJ)": -1.59, "rev-vdW-DF2": -1.3, "RPBE": -0.91}, {"member": "at the two atoms of one dimer (bare Si and bare Ge)", "note": "Its own record lists a doubt.", "r²SCAN+rVV10": -1.86, "HSE06-D3(BJ)": -1.82, "rev-vdW-DF2": -1.6, "RPBE": -1.23}, {"member": "at the two atoms of one dimer (bare Si and bare Si)", "note": "Its own record lists a doubt. In its lowest product a fragment is also bonded to a further atom of the surface, and other members may have missed such a form.", "r²SCAN+rVV10": -2.48, "HSE06-D3(BJ)": -2.35, "rev-vdW-DF2": -2.18, "RPBE": -1.79}], "agreement": {"margin": 0.03, "all methods but RPBE": {"on_each_member's_sign": {"agree": 3, "disagree": 0}, "on_each_pair's_order": {"agree": 3, "disagree": 0}}, "all methods": {"on_each_member's_sign": {"agree": 3, "disagree": 0}, "on_each_pair's_order": {"agree": 3, "disagree": 0}}, "HSE06-D3(BJ) against r²SCAN+rVV10": {"on_each_member's_sign": {"agree": 3, "disagree": 0}, "on_each_pair's_order": {"agree": 3, "disagree": 0}, "mean_difference": 0.0633, "mean_absolute_difference_as_percent_of_the_mean_size": 3.2, "mean_absolute_difference_in_changes_between_members_as_percent_of_their_mean_size": 12.6}, "rev-vdW-DF2 against r²SCAN+rVV10": {"on_each_member's_sign": {"agree": 3, "disagree": 0}, "on_each_pair's_order": {"agree": 3, "disagree": 0}, "mean_difference": 0.29, "mean_absolute_difference_as_percent_of_the_mean_size": 14.6, "mean_absolute_difference_in_changes_between_members_as_percent_of_their_mean_size": 5.7}, "RPBE against r²SCAN+rVV10": {"on_each_member's_sign": {"agree": 3, "disagree": 0}, "on_each_pair's_order": {"agree": 3, "disagree": 0}, "mean_difference": 0.673, "mean_absolute_difference_as_percent_of_the_mean_size": 33.9, "mean_absolute_difference_in_changes_between_members_as_percent_of_their_mean_size": 8.0}}}]}